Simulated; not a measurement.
{"formula": "CaSbF5", "space_group": "P2_1/c", "property": "large polarons", "method": {"name": "r²SCAN, by Fröhlich's model and Feynman's solution of it, from the band masses, the Born charges and the vibrations at Γ", "program": "dft", "known_error": "In our tests on six simple semiconductors and halides, the electrons' coupling lay within 20% of the value that follows from measurements in five (listed by Devreese, arXiv:cond-mat/0004497) and was half of it in CuCl (whose measured phonon we took from memory), and holes, edges of d or f bands and compounds of Pb, Bi or Po weren't tested."}, "notes": ["Spin–orbit coupling is left out. Where an edge is made of the levels of Sb, other than s levels, it can change that carrier's mass severalfold, and the other values change with the mass.", "Masses are in electron masses, at the polar phonons' energy from each band edge, and α is the Fröhlich coupling. The model leaves out short-range forces, which can trap a carrier whatever its α.", "Here k is in the reciprocal vectors of the cell that is given.", "The remaining notes are on the crystal's structure and ground state.", "The gap of a halide in r²SCAN is typically 25 to 35% too narrow, by our tests."], "caution": "The crystal's structure or ground state is in some doubt; see the notes after the results.", "structure": {"cell": {"a": 5.989, "b": 10.875, "c": 8.046, "beta": 129.18}, "sites": [["Ca", "4e", -0.0061, 0.0123, 0.2477], ["Sb", "4e", 0.4365, 0.748, 0.6577], ["F", "4e", 0.1459, 0.5989, 0.0607], ["F", "4e", 0.1655, 0.5922, 0.5933], ["F", "4e", 0.1413, 0.7335, 0.3415], ["F", "4e", 0.3889, 0.1156, 0.918], ["F", "4e", 0.4071, 0.1232, 0.4379]], "relaxed_in": "r²SCAN", "starting_structure": "a calculated one from the Alexandria database"}, "values": {"electron_frohlich_coupling": 4.83, "electron_polaron_binding_meV": 261, "electron_polaron_mass_m_e": 3.4, "hole_frohlich_coupling": 8.81, "hole_polaron_binding_meV": null, "hole_polaron_mass_m_e": null, "mean_longitudinal_polar_phonon_meV": 50}, "ground_state": {"method": "r²SCAN", "program": "dft", "energy_above_hull_meV_per_atom": 14, "magnetic_order": "none"}, "notes_on_the_results": {"notes": ["ε∞ is 2.54 and ε₀ is 10.8, and 1/ε∞ − 1/ε₀, as a mean over directions, is 0.297. The longitudinal polar modes that screen most lie between 31 and 67 meV.", "Electrons, at the zone-boundary point k = (0.5, 0, 0): the conductivity mass is 0.94, and α uses ⟨√m⟩² = 0.94. Summed over the polar modes, α is 4.83, and with a mean phonon of 50 meV the length √(ħ/2mω) is 9.0 Å. The polaron is bound by 261 meV, and its mass is 3.4.", "Holes, at a point near k = (0.26, 0, 0.02): the conductivity mass is 3.1, and α uses ⟨√m⟩² = 3.1. Summed over the polar modes, α is 8.81, and with a mean phonon of 50 meV the length √(ħ/2mω) is 4.9 Å. The polaron is bound by 556 meV, and its mass is 230. With the band's anisotropy, the coupling adds to the polaron's mass, to first order, as α = 10.33 would in a round band. By direction and band, the masses run from about 1.9 to 12 or more, so one mass stands for them only roughly. The polaron's binding and mass count as no value, since so strongly coupled a carrier may well trap itself and hop, which a large polaron's model doesn't describe. At the zone-boundary point k = (0.5, 0, 0) the valence bands are within 0.05 eV of this edge, which a parabola with that conductivity mass wouldn't be, so the holes' values are rough.", "Each band within 0.12 eV of an edge is calculated out to 0.4 Å⁻¹ from it, and interpolated smoothly between the calculated directions. The conductivity mass is from the carriers' mean squared speed in those bands, by Boltzmann's weights. Their kT is set to two fifths of the phonons' energy, so that a parabolic band's current would be carried at that energy.", "For the coupling and the range of masses, a band is taken as a parabola in each direction, which understates α and the polaron's mass where it flattens further out. Where it doesn't reach the phonons' energy, the parabola is fitted where it comes nearest to that, and is rough. In the coupling, a split-off band counts by its Boltzmann factor at 300 K, or is left out if it's over 0.04 eV away and flat in some direction. A polaron's mass is the conductivity mass times the factor that Feynman's whole solution gives for the ellipsoid that best fits its band.", "The remaining notes are on the crystal's structure and ground state.", "The crystal's relaxation moved far from the starting structure.", "Started from a learned potential's guess instead, DFT relaxes the crystal into another form, with space group Cmcm and 13.82 Å³ per atom, which is 3 meV per atom lower."]}, "run_times": {"this_property": ["r²SCAN DFPT Γ-point phonons, permittivity and Born charges with their ground state (28 atoms, 36 k-points, further k-points of its own for the field's response): 4.3 min on 16 vCPUs (Intel Xeon).", "r²SCAN single point with band energies, 2 runs (28 atoms, 36 k-points): 36 s (bands at 105 k-points) and 71 s (bands at 196 k-points) on 16 vCPUs (Intel Xeon).", "Together these used 98 vCPU-minutes."]}}